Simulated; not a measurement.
{"material": "amorphous Be₀.₈Al₀.₂O₁.₁ on Si", "family": "amorphous insulators on silicon, germanium and other cubic channels", "design": {"channel": "Si", "host": "Be", "guest": "Al", "share": 0.2, "nitrogen": 0}, "what": "band alignment of amorphous Be₀.₈Al₀.₂O₁.₁ and Si(001), as the mean of 10 stacks", "method": "A stack is periodic, with two abrupt interfaces on Si(001), and has no native oxide, interlayer, hydrogen or fixed charge. The insulator has just enough extra anions to take the electrons of the faces' cut bonds. The insulator was melted and quenched between the faces by the learned potential PET-MAD, with every mass set to 25 u, under restraints that keep the channel whole, its back bonds free of anions, the anions apart and the film unpolarised. Then r²SCAN relaxed it for up to about eight steps at one k-point, with the channel's inner planes held, and lined up the two sides by the potentials at their atoms. The insulator's edges are medians over 6 cells of the glass alone, which PET-MAD quenched and r²SCAN relaxed. They are from PBE0 with 1/ε∞ of exact exchange, in one snapshot of PET-MAD's zero-point and 300 K vibrations. The channel's edges are HSE06's at r²SCAN's lattice, with the valence edge raised as spin–orbit coupling raises r²SCAN's. The code is our DFT code, but for the channel's lattice and spin–orbit shift and the glass's ε∞, which are VASP's. The optical permittivity is from r²SCAN in VASP.", "check_against_measurements": {"summary": "This method failed its check, against internal photoemission from one group on 12 channels and photoemission from seven groups on silicon. Between channels, a change in the insulator's conduction edge over the channel's valence edge was 0.68 eV off (root mean square), where 0.5 was allowed and predicting no change gives 0.70. A change of insulator was 0.69 eV off for electrons, against 0.64, and 0.87 for holes, against 0.92. Without silica, both were about twice as far off as predicting no change. Against internal photoemission, the conduction edges of insulators other than silica lay 0.5 eV too low on silicon, on average, and 0.5 eV too high on germanium. Barriers for holes were 0.7 eV too high on average, and Al₂O₃'s and HfO₂'s on silicon 0.9 to 2.3 eV too high. Nine of the alloy channels weren't compared, SiGe among them. The channel's gap, which the barrier for electrons subtracts, is unchecked, as are the density, the permittivity and the bonds.", "properties": {}}, "caveats": ["The potential feels no long-range field, and it sets where the ions near the interface end up, and so the interface's dipole. Melting eight pairs again in r²SCAN moved their mean barriers by up to 0.7 eV, and the standard errors leave that out.", "A stack has a gap if r²SCAN gives it over 0.3 eV at its one k-point. The others are averaged in, and the mean is unsound if they are the majority.", "By our own rule, a cell is partly crystallised if its cations' strongest Bragg peak is over half a perfect crystal's. Glassy ones have 0.15 to 0.4 of it, and some lie between.", "The hybrid's gaps of these glasses can miss those of real films by about 2 eV either way. Silica's is 9.9 eV against a measured 8.9 (Afanas'ev and Stesmans, 2000)."], "percent_of_stacks_with_a_gap": 80.0, "channel_gap_ev": 1.117, "values": {"electron_barrier_ev": 2.09, "hole_barrier_ev": 4.794, "insulator_gap_ev": 8.001, "density_g_cm3": 2.464, "optical_permittivity": 2.612}, "standard_errors_of_sampling": {"electron_barrier_ev": 0.22, "hole_barrier_ev": 0.221, "insulator_gap_ev": 0.06, "density_g_cm3": 0.017, "optical_permittivity": 0.01}, "standard_deviation_between_stacks_ev": 0.688, "with_the_glass_edges_from": {"r2scan": {"electron_barrier_ev": 1.215, "hole_barrier_ev": 2.779}, "hse06": {"electron_barrier_ev": 1.476, "hole_barrier_ev": 3.645}, "dielectric_dependent_pbe0_at_rest": {"electron_barrier_ev": 2.227, "hole_barrier_ev": 4.969}}, "partly_crystallised_but_counted_with_the_rest": {"stacks": "0 of 10", "cells_of_the_glass": "0 of 6"}, "definitions": "The barrier for holes is the channel's valence edge less the insulator's, and that for electrons is the insulator's conduction edge less the channel's. By our own rule, the glass's valence edge passes over one filled level for every 20 anions, which in oxides usually puts it 0.2 to 0.7 eV under the highest, and with nitrogen can put it further. Its conduction edge passes over up to as many empty levels that are spread over fewer than ten atoms.", "run_times": ["r²SCAN and HSE06 on the channel's crystal in our DFT code (8 atoms): 26 s on 16 vCPUs (Intel Xeon).", "melt, quench and vibrations of the glass with PET-MAD, 6 runs (147 atoms): 2,526 to 6,368 s each on 4 vCPUs (AMD EPYC).", "r²SCAN relaxation of the glass in our DFT code, 6 runs (147 atoms): 114 to 233 s each on 16 vCPUs (AMD EPYC).", "levels of the glass in our DFT code, once with HSE06 and twice with dielectric-dependent PBE0, 6 runs (147 atoms): 139 to 283 s each on 16 vCPUs (AMD EPYC, Intel Xeon).", "melt and quench of the insulator on the channel with PET-MAD, 10 runs (272 atoms): 1,223 to 3,339 s each on 16 vCPUs (AMD EPYC, Intel Xeon).", "r²SCAN relaxation of the stack in our DFT code, 10 runs (272 atoms): 116 to 390 s each on 16 vCPUs (AMD EPYC, Intel Xeon)."]}